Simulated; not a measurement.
{"formula": "TlPbCu2F8", "space_group": "I-4", "property": "band gap", "method": {"name": "HSE06, without phonons or spin–orbit coupling", "program": "dft", "known_error": "In our tests on 44 magnetic insulators of 3d metals, HSE06 missed the measured gap, mostly an edge of absorption, by 0.7 eV on average, and was usually too wide."}, "notes": ["The least direct gap is taken within one spin.", "Spin–orbit coupling, which is left out, may narrow or close this gap.", "In our tests on 186 insulators with lead, it took 0.3 eV off the gap in the median, and up to 1.4.", "HSE06's band edges were sought on its k-mesh, at points where the ground state's bands lie at or near their edges, and where its own levels pointed to a narrower gap. So a place that symmetry doesn't fix is usually taken from those bands, and is only rough.", "HSE06 with spin–orbit coupling isn't set up here for magnets.", "Coordinates of k are in the reciprocal axes of the conventional cell.", "The remaining notes are on the crystal's structure and ground state.", "Without a U, r²SCAN can turn an insulating oxide or halide with moments into a metal.", "r²SCAN can give a metal moments that are too large, or that the real one lacks, and can choose the wrong order."], "caution": "The crystal's structure or ground state is in some doubt; see the notes after the results.", "structure": {"cell": {"a": 5.571, "c": 10.843}, "sites": [["Tl", "2a", 0, 0, 0], ["Pb", "2c", 0, 0.5, 0.25], ["Cu", "2b", 0, 0, 0.5], ["Cu", "2d", 0, 0.5, 0.75], ["F", "8g", 0.1312, 0.2066, 0.8197], ["F", "8g", 0.17, 0.7167, 0.4414]], "relaxed_in": "r²SCAN", "starting_structure": "a calculated one from the Alexandria database"}, "values": {"band_gap_eV": 0.32, "gap_type": "indirect", "valence_top_at": "near k = (0.33, 0, 0)", "conduction_bottom_at": "Γ", "least_direct_gap_eV": 0.42, "least_direct_gap_at": "Γ", "band_gap_with_spin_orbit_eV": null, "sizes_of_the_largest_moments_within_atomic_spheres_μB": {"Cu": 0.69, "Tl": 0.16}}, "ground_state": {"method": "r²SCAN", "program": "dft", "energy_above_hull_meV_per_atom": 119, "band_gap_eV": 0.0, "band_gap_with_spin_orbit_eV": 0.0, "magnetic_order": "ferromagnetic"}, "notes_on_the_results": {"notes": ["Both edges belong to the minority spin.", "The remaining notes are on the crystal's structure and ground state.", "The Cu ions lie on a symmetry axis and, by a rough count from the net moment, may have their d level partly filled, and no run started from a Jahn–Teller distortion that alternates from ion to ion. So r²SCAN could have missed a gap that needs such a distortion, or an order of the orbitals or charges."]}, "run_times": {"this_property": ["HSE06 single point with band energies, 3 runs (12 atoms, 5×5×5 k-mesh, spin-polarised): from 90 s to 4.5 min (both of those: bands at 8 k-points) on 16 vCPUs (Intel Xeon), summing to 9.2 min.", "PBEsol+U single point, 2 runs (12 atoms, 16 k-points, spin-polarised): 7 to 9 s each on 4 vCPUs (Intel Xeon).", "PBEsol+U search for the lowest filling of the orbitals (12 atoms, 16 k-points, spin-polarised, light settings): 10 s on 4 vCPUs (Intel Xeon).", "Together these used 2.5 vCPU-hours."]}}